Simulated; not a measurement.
{"formula": "AlOF", "space_group": "P2_1/c", "property": "relaxed structure and formation energy", "method": {"name": "r²SCAN", "program": "dft", "known_error": "On oxides and halides in our tests, it missed measured formation enthalpies by 0.07 eV per atom and volumes by 1% on average. Its competing phases and elements may have used any of our builds. Put on one zero, their energies agreed within 0.13 meV per atom in nine of ten, but about one magnetic run in fifty ended in another state."}, "notes": ["A learned potential took the relaxation's first steps, and DFT finished it. No distortion of lower symmetry was looked for, except any that an order of spins or orbitals brings, so the crystal may be unstable against one.", "The hull is built from a list of measured and predicted phases of these elements, in the same method. Most of those were relaxed by a learned potential and then loosely by DFT, which in a few left the potential's cell as it was.", "The formation energy is relative to fcc Al, O₂ molecules and F₂ molecules.", "The gap in r²SCAN is typically 20 to 30% too narrow, by our tests."], "values": {"formation_energy_eV_per_atom": -3.499, "energy_above_hull_meV_per_atom": 59, "cohesive_energy_eV_per_atom": 5.94, "band_gap_eV": 6.0, "gap_is_direct": false, "least_direct_gap_eV": 6.03, "density_g_per_cm3": 3.24, "volume_Å3_per_atom": 10.58, "magnetic_order": "none", "dimensions_of_bonding": 3, "is_polar": false, "nearest_neighbours_Å": {"Al–O": 1.76, "Al–F": 1.77}, "neighbours": {"Al": "3 O (1 at 1.76, 1 at 1.79 and 1 at 1.86 Å) and 2 F at 1.77 and 1.88 Å [AlO₃F₂ trigonal bipyramid]", "O": "3 Al (1 at 1.76, 1 at 1.79 and 1 at 1.86 Å)", "F": "2 Al at 1.77 and 1.88 Å (153° apart)"}, "shortest_distances_of_other_pairs_Å": {"Al–Al": 2.73}, "lowest_mixture_of_other_formulas": [{"formula": "Al2O3", "space_group": "R-3c", "share_of_atoms": 0.556, "formation_energy_eV_per_atom": -3.308, "structure_is_from": "the Materials Project"}, {"formula": "AlF3", "space_group": "R-3c", "share_of_atoms": 0.444, "formation_energy_eV_per_atom": -3.87, "structure_is_from": "the Materials Project"}], "energy_above_that_mixture_meV_per_atom": 59}, "structure": {"cell": {"a": 4.751, "b": 4.591, "c": 5.987, "beta": 103.58}, "sites": [["Al", "4e", 0.2065, 0.1022, 0.1821], ["O", "4e", 0.0868, 0.1764, 0.8817], ["F", "4e", 0.4634, 0.666, 0.8085]], "relaxed_in": "r²SCAN", "before_relaxation": {"source": "a calculated one from the Alexandria database", "space_group": "P2_1/c", "cell": {"a": 4.817, "b": 4.672, "c": 6.05, "beta": 104.35}, "sites": [["Al", "4e", 0.205, 0.1067, 0.1827], ["O", "4e", 0.0855, 0.1732, 0.8806], ["F", "4e", 0.4674, 0.6566, 0.8061]]}}, "notes_on_the_results": {"notes": ["Through its 3 O and 2 F, Al shares an edge with 1 Al, and corners with 6 Al (Al–O/F–Al 127 to 153°).", "Another structure of this formula, one from the Materials Project in space group Pnma, lies 25 meV per atom below the crystal. That structure has a formation energy of −3.524 eV per atom and 10.3 Å³ per atom, and is listed with 36 atoms in its primitive cell. On its own mesh of k-points, that structure's gap is 6.3 eV in r²SCAN.", "No moments survive from a start with parallel spins.", "The band gap is indirect, from a point near k = (0, 0.22, 0) to Γ. The least direct gap lies at Γ. Here k is in the reciprocal axes of the conventional cell."]}, "run_times": {"relaxation_and_ground_state": ["The learned potential PET-MAD, first guess at the structure, which DFT may not use (12 atoms): 10 s on 4 vCPUs (AMD EPYC).", "r²SCAN single point, 2 runs (12 atoms): 8 s (72 k-points, spin-polarised) and 11 s (300 k-points) on 4 vCPUs (AMD EPYC).", "r²SCAN relaxation (12 atoms, 72 k-points, 6 steps): 10 s on 4 vCPUs (AMD EPYC).", "r²SCAN single point with band energies (12 atoms, 72 k-points, bands at 163 k-points): 6 s on 16 vCPUs (AMD EPYC).", "r²SCAN single point with band energies (12 atoms, 72 k-points, bands at 14 k-points): 9 s on 4 vCPUs (AMD EPYC).", "Together these used 4.8 vCPU-minutes."]}}